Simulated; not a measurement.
{"formula": "AgTa2F12", "space_group": "P-1", "property": "phonon spectrum", "method": {"name": "harmonic phonons by finite displacements in r²SCAN+rVV10", "program": "The DFT code for the forces and phonopy 4.13 for the dynamical matrices, with our own scripts for the force constants, their interpolation and the sums", "known_error": "In our tests of r²SCAN on magnetic insulators, mostly with a U, the highest optical frequency at Γ, without any longitudinal shift, was typically 1% from the measured one and at worst 35% (17 crystals), and the entropy, which lacks the spins' part, up to 22% too low (4). Those tests had phonopy's usual interpolation, and not this one, which hasn't been tested against measurement. It's least sure for the softest sound waves, which it can make too stiff or too soft, and so for the displacements, above all in layers, chains or molecules."}, "notes": ["The force constants are from frozen waves at 12 distinct wavevectors, on a superlattice that is at least 11 Å across. One further wave was calculated apart, and the interpolation doesn't use it.", "The LO–TO splitting is from Born charges and ε∞ found by perturbation theory with PBEsol+U, on the crystal as relaxed in PBEsol+U, with a U of 5 eV on Ag, so the longitudinal modes and the highest frequency are less sure than the rest.", "The optical frequencies at Γ are without the shift of the longitudinal modes.", "The sums over the modes are given whether or not the crystal survives to each temperature, and leave out anharmonicity, thermal expansion and the spins' part.", "An instability between the calculated wavevectors could be missed, as could a weak one to a uniform strain.", "The Debye temperature is that of a Debye spectrum with the same mean frequency, and can lie far from the usual one, which rests on the sound waves.", "Wavevectors q are in the reciprocal axes of the conventional cell.", "The values leave out spin–orbit coupling.", "The remaining notes are on the crystal's structure and ground state.", "Without a U, the gap in r²SCAN+rVV10 of a compound with moments on an open d shell can be several times too narrow.", "r²SCAN+rVV10 can choose the wrong magnetic order, or give one to a crystal that really has none."], "caution": "Some of these results are doubtful; see the notes after them.", "values": {"has_imaginary_modes": false, "highest_frequency_cm-1": 737, "optical_frequencies_at_gamma_cm-1": [50, 58, 72, 74, 80, 99, 104, 106, 110, 131, 133, 144, 151, 158, 160, 169, 184, 188, 198, 201, 227, 240, 246, 247, 272, 282, 300, 322, 323, 350, 396, 463, 505, 524, 581, 612, 656, 663, 674, 676, 724, 730], "highest_longitudinal_frequency_at_gamma_cm-1": 736, "frequencies_at_zone_boundary_cm-1": {"q = (0, 0, 1/2)": [23, 27, 37, 41, 47, 52, 87, 89, 96, 102, 112, 116, 120, 128, 144, 150, 156, 166, 171, 185, 195, 207, 224, 231, 239, 241, 255, 274, 282, 301, 323, 328, 350, 396, 463, 524, 539, 610, 611, 664, 665, 674, 685, 730, 737], "q = (1/2, 0, 1/2)": [29, 38, 47, 52, 54, 65, 72, 81, 92, 92, 96, 108, 125, 140, 143, 155, 166, 169, 176, 196, 201, 208, 211, 220, 226, 241, 263, 268, 273, 290, 320, 324, 362, 398, 463, 500, 552, 610, 620, 663, 665, 675, 692, 724, 728], "q = (1/2, 0, 0)": [32, 44, 52, 55, 58, 63, 69, 72, 85, 92, 102, 109, 117, 140, 150, 153, 166, 171, 179, 191, 202, 208, 216, 221, 227, 248, 249, 267, 275, 292, 319, 323, 362, 398, 463, 500, 557, 602, 626, 664, 665, 675, 690, 724, 726], "q = (0, 1/2, 0)": [35, 44, 46, 52, 60, 65, 80, 92, 94, 107, 109, 116, 119, 127, 146, 150, 155, 161, 181, 192, 210, 210, 213, 223, 231, 238, 251, 266, 283, 292, 320, 330, 357, 446, 465, 508, 529, 593, 611, 655, 670, 678, 712, 724, 725], "q = (0, 1/2, 1/2)": [35, 45, 46, 49, 60, 73, 75, 90, 97, 99, 106, 112, 132, 135, 141, 150, 159, 161, 178, 193, 207, 212, 218, 230, 230, 236, 238, 276, 279, 292, 320, 330, 357, 460, 466, 495, 534, 591, 612, 656, 672, 680, 708, 721, 726], "q = (1/2, 1/2, 0)": [43, 51, 51, 56, 64, 67, 73, 87, 89, 104, 108, 119, 119, 134, 144, 159, 164, 166, 178, 181, 204, 208, 215, 222, 237, 238, 256, 270, 273, 294, 320, 328, 357, 454, 466, 499, 526, 597, 609, 659, 659, 696, 698, 722, 724], "q = (1/2, 1/2, 1/2)": [45, 47, 53, 63, 64, 70, 76, 79, 86, 100, 110, 119, 126, 135, 138, 152, 164, 164, 178, 184, 204, 206, 222, 223, 232, 246, 250, 257, 281, 296, 320, 327, 358, 451, 466, 502, 524, 593, 612, 659, 660, 696, 696, 722, 723]}, "dispersion_cm-1": {"(ζ, 0, 0)": {"ζ = 0": [0, 0, 0, 50, 58, 72, 75, 80, 99, 104, 110, 112, 131, 134, 144, 151, 158, 162, 173, 184, 191, 201, 202, 229, 240, 247, 248, 274, 282, 300, 323, 324, 356, 396, 464, 516, 524, 612, 628, 663, 672, 674, 695, 724, 730], "ζ = 1/4*": [23, 30, 37, 55, 56, 66, 74, 81, 83, 92, 105, 115, 129, 136, 149, 154, 162, 164, 180, 187, 197, 199, 207, 221, 237, 249, 251, 269, 280, 295, 318, 328, 359, 397, 463, 503, 544, 609, 627, 662, 669, 673, 695, 725, 728], "ζ = 1/2": [32, 44, 52, 55, 58, 63, 69, 72, 85, 92, 102, 109, 117, 140, 150, 153, 166, 171, 179, 191, 202, 208, 216, 221, 227, 248, 249, 267, 275, 292, 319, 323, 362, 398, 463, 500, 557, 602, 626, 664, 665, 675, 690, 724, 726]}, "(0, ζ, 0)": {"ζ = 0": [0, 0, 0, 50, 58, 72, 74, 82, 99, 105, 106, 110, 131, 136, 144, 151, 158, 164, 169, 184, 198, 201, 216, 227, 240, 247, 249, 275, 282, 300, 322, 323, 350, 396, 500, 518, 524, 604, 612, 662, 663, 674, 709, 726, 730], "ζ = 1/4*": [21, 26, 44, 55, 57, 64, 81, 87, 95, 97, 111, 115, 125, 133, 142, 155, 158, 161, 174, 194, 198, 207, 219, 220, 239, 241, 250, 271, 283, 296, 322, 327, 353, 416, 487, 510, 530, 598, 612, 659, 668, 674, 711, 725, 728], "ζ = 1/2": [35, 44, 46, 52, 60, 65, 80, 92, 94, 107, 109, 116, 119, 127, 146, 150, 155, 161, 181, 192, 210, 210, 213, 223, 231, 238, 251, 266, 283, 292, 320, 330, 357, 446, 465, 508, 529, 593, 611, 655, 670, 678, 712, 724, 725]}, "(0, 0, ζ)": {"ζ = 0": [0, 0, 0, 50, 58, 72, 76, 80, 99, 104, 106, 110, 131, 133, 149, 151, 158, 160, 171, 184, 190, 201, 224, 237, 240, 247, 247, 273, 282, 300, 323, 326, 350, 396, 463, 524, 539, 612, 612, 663, 665, 674, 683, 730, 736], "ζ = 1/4*": [13, 17, 24, 45, 54, 62, 83, 88, 94, 102, 111, 113, 125, 132, 145, 151, 157, 165, 169, 188, 190, 204, 224, 236, 238, 243, 252, 273, 282, 301, 323, 327, 350, 396, 463, 524, 539, 611, 611, 663, 665, 674, 684, 730, 737], "ζ = 1/2": [23, 27, 37, 41, 47, 52, 87, 89, 96, 102, 112, 116, 120, 128, 144, 150, 156, 166, 171, 185, 195, 207, 224, 231, 239, 241, 255, 274, 282, 301, 323, 328, 350, 396, 463, 524, 539, 610, 611, 664, 665, 674, 685, 730, 737]}}, "density_of_states": {"bin_width_cm-1": 40, "percent_of_modes": [4, 12, 11, 9, 9, 10, 7, 5, 4, 1, 1, 2, 3, 2, 2, 3, 6, 3, 4]}, "mean_frequency_cm-1": 285, "mean_frequency_by_element_cm-1": {"Ag": 150, "Ta": 173, "F": 315}, "debye_temperature_of_the_mean_frequency_K": 547, "widest_gap_cm-1": 34, "branch_groups": [{"branches": 30, "range_cm-1": [0, 301], "kinetic_energy_percent": {"F": 74, "Ta": 17}}, {"branches": 2, "range_cm-1": [315, 332], "kinetic_energy_percent": {"F": 89}}, {"branches": 1, "range_cm-1": [350, 362], "kinetic_energy_percent": {"F": 82, "Ag": 14}}, {"branches": 4, "range_cm-1": [396, 568], "kinetic_energy_percent": {"F": 95}}, {"branches": 8, "range_cm-1": [581, 737], "kinetic_energy_percent": {"F": 91}}], "zero_point_energy_meV_per_atom": 53.1, "vibrational_free_energy_meV_per_atom": {"50 K": 52, "100 K": 49, "200 K": 33, "298 K": 8, "600 K": -105, "1000 K": -312}, "vibrational_entropy_J_per_K_mol_atoms": {"50 K": 3.9, "100 K": 10.0, "200 K": 20.2, "298 K": 27.8, "600 K": 43.3, "1000 K": 55.6}, "isochoric_heat_capacity_J_per_K_mol_atoms": {"50 K": 6.0, "100 K": 11.7, "200 K": 17.6, "298 K": 20.5, "600 K": 23.5, "1000 K": 24.4}, "isochoric_specific_heat_at_298_K_J_per_g_K": 0.441, "mean_on_site_force_constant_N_per_m": {"Ag": 212, "Ta": 731, "F": 163}, "rms_displacement_along_one_axis_at_298_K_Å": {"Ag": 0.127, "Ta": 0.123, "F": 0.163}, "rms_displacement_along_one_axis_at_0_K_Å": {"Ag": 0.042, "Ta": 0.037, "F": 0.071}, "rms_displacement_by_axis_at_298_K_Å": {"Ag": {"a": 0.135, "b": 0.118, "c": 0.127}, "Ta": {"a": 0.127, "b": 0.119, "c": 0.122}, "F": {"a": 0.165, "b": 0.159, "c": 0.163}}}, "structure": {"cell": {"a": 4.975, "b": 5.417, "c": 8.782, "alpha": 76.56, "beta": 88.6, "gamma": 65.64}, "sites": [["Ag", "1a", 0, 0, 0], ["Ta", "2i", 0.2335, 0.5262, 0.7218], ["F", "2i", 0.1669, 0.2461, 0.2743], ["F", "2i", 0.1995, 0.2797, 0.9253], ["F", "2i", 0.1799, 0.2804, 0.6237], ["F", "2i", 0.2893, 0.7417, 0.8663], ["F", "2i", 0.2972, 0.7504, 0.545], ["F", "2i", 0.3525, 0.6907, 0.2242]], "relaxed_in": "r²SCAN+rVV10", "starting_structure": "a measured one from the Crystallography Open Database"}, "ground_state": {"method": "r²SCAN+rVV10", "program": "dft", "energy_above_hull_meV_per_atom": 0, "magnetic_order": "ferromagnetic", "kind_of_order_is_decided_in_this_method": false}, "notes_on_the_results": {"notes": ["For the interpolation, each force constant, apart from the dipoles' part, which is summed by Ewald's method, is shared among its pair's periodic images, with weights that fall as the seventh power of their distance, and the shares are then adjusted to meet Born and Huang's conditions of rotational invariance and zero stress. That leaves the modes at the superlattice's own wavevectors as they were calculated.", "Calculated apart, the lowest mode is 14 cm⁻¹ at q = (1/6, 0, 0), where the interpolation gives 16.", "The zone's boundary is listed only where a wave doubles the cell. The softest mode there has 50% of its kinetic energy on Ta, 32% on F and 19% on Ag, and moves the atoms mostly along b.", "The displacements are rough, since they rest on long waves that slide layers, chains or molecules past one another.", "The forces are those of its calculated ferromagnetic order at 0 K.", "The dispersion's lines are in the reciprocal axes of the conventional cell, and run from Γ up to the wave that doubles the primitive cell. A point with * is interpolated, which is least sure for the lowest branches, and can make a real mode imaginary, or an imaginary one real. At ζ = 0 the longitudinal modes have their shift for that direction.", "The remaining notes are on the crystal's structure and ground state.", "Its volume ends 6% smaller than in the measured structure from which it began. The calculation leaves out thermal and zero-point expansion.", "The magnetic order is undecided, since the lowest states are too close to rank with confidence."]}, "run_times": {"this_property": ["r²SCAN+rVV10 single point, 333 runs (spin-polarised): from 12 s (15 atoms, 128 k-points) to 3.2 min (90 atoms, 24 k-points) on 16 vCPUs (AMD EPYC), summing to 5.4 h.", "PBEsol+U single point, 4 runs (15 atoms, spin-polarised): from 8 s (24 k-points, light settings) to 14 s (48 k-points) on 4 vCPUs (AMD EPYC), summing to 41 s.", "PBEsol+U search for the lowest filling of the orbitals, 2 runs (15 atoms, spin-polarised, light settings): 7 s (12 k-points) and 13 s (18 k-points) on 4 vCPUs (AMD EPYC).", "PBEsol+U relaxation, 3 runs (15 atoms, spin-polarised): from 15 s (48 k-points, 2 steps) to 47 s (168 k-points, 2 steps) on 16 vCPUs (AMD EPYC), summing to 83 s.", "PBEsol+U single point with band energies, 2 runs (15 atoms, 168 k-points, spin-polarised): 24 s (bands at 67 k-points) and 34 s (bands at 145 k-points) on 16 vCPUs (AMD EPYC).", "PBEsol+U DFPT permittivity and Born charges with their ground state (15 atoms, 75 k-points, 144-point k-mesh for the field's response in a reduced basis, spin-polarised): 2.6 min on 16 vCPUs (AMD EPYC).", "phonopy, phonon spectrum and thermal properties from given force constants (15 atoms): 22 s on 4 vCPUs (Intel Xeon).", "phonopy, phonon spectrum and thermal properties from given force constants (15 atoms): 43 s on 1 vCPU (Intel Xeon).", "phonopy, phonon density of states from given force constants (15 atoms): 17 s on 1 vCPU (Intel Xeon).", "phonopy, phonon dispersion from given force constants (15 atoms): 1 s on 1 vCPU (Intel Xeon).", "Together these used 88 vCPU-hours."]}}